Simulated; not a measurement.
{"formula": "MgZn2Te3", "space_group": "Cc", "property": "spin–orbit splittings at the band edges", "method": {"name": "r²SCAN with spin–orbit coupling", "program": "dft", "known_error": "In our tests on 11 semiconductors with no atom heavier than tellurium, r²SCAN's split-off energies were typically 5% under the measured ones (in Carrier and Wei, arXiv:cond-mat/0403409), while its gaps are usually too narrow, and its spin splittings have had only one test against measurement (Sakano et al., arXiv:1205.3005)."}, "notes": ["The bands, and so the gap, were made self-consistent with spin–orbit coupling, with no atom moved.", "The remaining notes are on the crystal's structure and ground state.", "The gap in r²SCAN+rVV10 is typically 20 to 30% too narrow, by our tests.", "With spin–orbit coupling a gap in r²SCAN+rVV10 is usually too narrow, so it needn't be nearer the real one than the gap without."], "values": {"r²SCAN_gap_without_the_coupling_eV": 2.21, "r²SCAN_gap_with_the_coupling_eV": 1.95, "valence_top_at": "Γ", "conduction_bottom_at": "Γ", "valence_spin_splitting_meV": 0, "valence_spin_splitting_coefficient_α_eV_Å": "under 0.05", "conduction_spin_splitting_meV": 0, "conduction_spin_splitting_coefficient_α_eV_Å": "under 0.05"}, "structure": {"cell": {"a": 7.594, "b": 13.187, "c": 7.57, "beta": 109.24}, "sites": [["Mg", "4a", 0, 0.0854, 0], ["Zn", "4a", 0.0005, 0.2537, 0.4993], ["Zn", "4a", 0.0011, 0.417, -0.0005], ["Te", "4a", 0.3681, 0.4094, 0.1139], ["Te", "4a", 0.3702, 0.2424, 0.6284], ["Te", "4a", 0.3875, 0.082, 0.1295]], "relaxed_in": "r²SCAN+rVV10", "starting_structure": "a calculated one from the Alexandria database"}, "ground_state": {"method": "r²SCAN+rVV10", "program": "dft", "energy_above_hull_meV_per_atom": 15, "magnetic_order": "none"}, "notes_on_the_results": {"notes": ["Without the coupling, the valence edge at Γ has three levels within 20 meV. With it, the second pair of levels there lies 14 meV lower than the first, and the third 801 meV lower. The closest fit to one threefold level has a split-off energy of 794 meV. That doesn't count as a value, since without the coupling another level lies 754 meV lower, and the coupling here may be strong enough to mingle the two.", "Without the coupling, the conduction edge isn't a threefold level that lies clear of the other bands, so it gets no split-off energy.", "Spins at the valence edge: the band's two branches lie within 1 meV of each other. Near Γ they have no splitting that is linear in k, or one with a coefficient under 0.05 eV Å. The fit gives about 0.010, which is too small to be resolved here.", "Spins at the conduction edge: the band's two branches lie within 1 meV of each other. Near Γ they have no splitting that is linear in k, or one with a coefficient under 0.05 eV Å. The fit gives about 0.025, which is too small to be resolved here."]}, "run_times": {"this_property": ["r²SCAN single point, 2 runs (12 atoms): 14 s (3×3×3 k-mesh) and 23 s (5×5×5 k-mesh) on 4 vCPUs.", "r²SCAN single point with band energies, 2 runs (12 atoms, 3×3×3 k-mesh): 13 s (bands at 5 k-points) and 28 s (bands at 68 k-points) on 4 vCPUs.", "r²SCAN+SOC single point with band energies (12 atoms, 3×3×3 k-mesh, with a search for the band edges over many further k-points): 2.1 min on 16 vCPUs (AMD EPYC).", "Together these used 39 vCPU-minutes."]}}